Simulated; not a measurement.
{"formula": "Mg2Ge", "space_group": "Fm-3m", "property": "point defect", "of": {"defect": "interstitial Ge"}, "method": {"name": "HSE06 supercell at one k-point, with the atoms held where r²SCAN left them after a search in PBEsol, and corrected for its size", "program": "VASP 6.6.1, with our DFT code for the band gap and the permittivities, and pydefect 0.10.1 for the correction", "known_error": "This sort of defect wasn't checked systematically, but donors' levels deeper than 0.1 eV were 0.3 eV from measured ones on average, and anion vacancies' 0.5 eV."}, "notes": ["Only the nearest neighbours are listed, so longer bonds may be left out.", "A shallow level's depth isn't the hybrid's own, since the model takes its mass and permittivity from the study in r²SCAN."], "caution": "Some of these results are doubtful; see the notes after them.", "structure": {"cell": {"a": 6.367}, "sites": [["Mg", "8c", 0.25, 0.25, 0.25], ["Ge", "4a", 0, 0, 0]], "relaxed_in": "r²SCAN", "starting_structure": "a measured one from the Crystallography Open Database"}, "values": {"host_band_gap_eV": 0.51, "stable_charges": [2, 1, 0], "further_charges_may_be_stable": true, "transition_levels": [{"charges": "+2/+1", "above_valence_band_eV": 0.48, "below_conduction_band_eV": 0.04, "kind": "shallow donor"}, {"charges": "+1/0", "above_valence_band_eV": 0.51, "below_conduction_band_eV": 0.0, "kind": "shallow donor"}]}, "ground_state": {"method": "r²SCAN", "program": "our DFT code", "energy_above_hull_meV_per_atom": 0, "magnetic_order": "none"}, "notes_on_the_results": {"notes": ["Charges from +4 to 0 were calculated, in a supercell of 48 atoms whose images lie 11.0 Å apart. There, at one mean-value k-point, away from Γ, VASP relaxed 16 defect structures with PBEsol, and then, with r²SCAN, the best at each charge that the defect held. A relaxation stops, often at its first step in the second functional, once it is predicted to gain under 4 meV more in the first or 8 meV in the second, and that gain is counted. One that runs out of steps may have up to 50 meV left. The size correction (after Kumagai and Oba) uses a static permittivity of 19.6.", "VASP then ran HSE06 on three of the defect's structures and on the perfect cell, with the atoms held. Those are the states that were stable in r²SCAN or might become so, and the hybrid hasn't tested any other charge. The valence-band top is the perfect cell's highest level, moved by r²SCAN's step from its k-point to the true top, and the gap of 0.5 eV is HSE06's by our DFT code.", "As the Fermi level rises through the gap, the defect's charge goes from +2 to +1, then 0. (+2/+1) is shallow: no deeper state of its electron was found, and a hydrogen-like model with a calculated band mass of 0.26 free-electron masses binds it by roughly 0.037 eV. (+1/0) is shallow: no deeper state of its electron was found, and a hydrogen-like model with a calculated band mass of 0.26 free-electron masses binds it by under 0.01 eV. No negative state was found to be stable in the gap.", "Counting from the valence-band top, the study from r²SCAN's energies, in the same gap, has (+2/+1) shallow, about 0.037 eV from the conduction-band bottom by a hydrogen-like model; (+1/0) shallow, under 0.01 eV from the conduction-band bottom by a hydrogen-like model.", "At a charge of +2, it has 8 Mg at 2.86 Å and 6 Ge at 3.15 to 3.20 Å.", "No run was made at a negative charge, since the search stops where PBEsol shows no level of the defect's own for more electrons, so such a state isn't ruled out.", "The remaining notes are on the crystal's structure and ground state.", "In r²SCAN, a gap as narrow as this crystal's is often half the real one, or less."]}, "run_times": {"this_property": ["Our DFT code, r²SCAN single point (3 atoms, 5×5×5 k-mesh): 3 s on 4 vCPUs (Intel Xeon).", "Our DFT code, HSE06 single point with band energies (3 atoms, 6×6×6 k-mesh, bands at 1 k-point): 9 s on 16 vCPUs (Intel Xeon).", "Our DFT code, r²SCAN single point with band energies (3 atoms, 7×7×7 k-mesh, bands at 4 k-points): 4 s on 4 vCPUs (Intel Xeon).", "Our DFT code, r²SCAN DFPT Γ-point phonons, permittivity and Born charges with their ground state (3 atoms, 6×6×6 k-mesh, 9×9×9 k-mesh for the density and further k-points of its own for the field's response): 27 s on 4 vCPUs (Intel Xeon).", "pydefect, finite-size charge corrections, 16 runs: 1 to 3 s each on 4 vCPUs (AMD EPYC), summing to 35 s.", "Its runs, timed or not, include those on the perfect crystal, and the semilocal search for the defect's structures."]}}